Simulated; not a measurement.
{"formula": "NaGd3Ti2Sb2O14", "space_group": "C2/m", "property": "electric field gradients and quadrupole couplings", "method": {"name": "r²SCAN", "program": "dft", "known_error": "In our tests on 74 crystals, none a known magnet or with a U, 83 quadrupole couplings lay typically 10% from the measured ones, but small ones can be far off, and in four salts with nearly degenerate d orbitals Fe's Mössbauer splittings were mostly 1.6 to 3 times too large."}, "notes": ["The gradients are for atoms at rest. Vzz is the tensor's principal value of largest size. A coupling is the size of eQVzz/h, for the isotope's tabulated quadrupole moment Q (Stone, IAEA, INDC(NDS)-0833, 2021). A site's number counts its element's sites in the structure's order.", "Spin–orbit coupling is left out, which can move the gradients at and beside Gd and Sb. In our tests it moved some heavy elements' by next to nothing, and Bi's in Bi₂Se₃ by over half.", "The gradient at Gd1 and Gd2 is less sure than the known error says: in our tests on three metals, Gd's was 0.4 to 1.6 times the measured one.", "The gradients are those of the magnetic state, whose order, uneven filling of the orbitals or slight distortion can give a site a gradient or an asymmetry that the structure's symmetry forbids. Where it makes a site's atoms differ, the largest is given. An NQR line leaves out the hyperfine field of that order, which would split it.", "The remaining notes are on the crystal's structure and ground state.", "The gap in r²SCAN is typically 20 to 30% too narrow, by our tests.", "r²SCAN can choose the wrong magnetic order, or give one to a crystal that really has none."], "caution": "Some of these results are doubtful; see the notes after them.", "values": {"sites": {"Na": {"Vzz_1e21_V_per_m2": -1.64, "asymmetry": 0.16, "isotope": "23Na", "quadrupole_coupling_size_MHz": 4.13, "highest_NQR_line_MHz": 2.07}, "Gd1": {"Vzz_1e21_V_per_m2": -35.6, "asymmetry": 0.32, "isotope": "155Gd", "quadrupole_coupling_size_MHz": 1092, "highest_NQR_line_MHz": 555}, "Gd2": {"Vzz_1e21_V_per_m2": -35.0, "asymmetry": 0.33, "isotope": "155Gd", "quadrupole_coupling_size_MHz": 1075, "highest_NQR_line_MHz": 547}, "Ti1": {"Vzz_1e21_V_per_m2": -2.08, "asymmetry": 0.31, "isotope": "49Ti", "quadrupole_coupling_size_MHz": 12.4, "highest_NQR_line_MHz": 2.64}, "Ti2": {"Vzz_1e21_V_per_m2": 3.75, "asymmetry": 0.95, "isotope": "49Ti", "quadrupole_coupling_size_MHz": 22.4, "highest_NQR_line_MHz": 4.34}, "Sb": {"Vzz_1e21_V_per_m2": -7.22, "asymmetry": 0.81, "Vzz_axis": "at 12° to its shortest bond (to O)", "isotope": "121Sb", "quadrupole_coupling_size_MHz": 94.8, "highest_NQR_line_MHz": 25.9}, "O1": {"Vzz_1e21_V_per_m2": 0.92, "asymmetry": 0.04, "isotope": "17O", "quadrupole_coupling_size_MHz": 0.572, "highest_NQR_line_MHz": 0.172}, "O2": {"Vzz_1e21_V_per_m2": 9.11, "asymmetry": 0.83, "isotope": "17O", "quadrupole_coupling_size_MHz": 5.64, "highest_NQR_line_MHz": 1.53}, "O3": {"Vzz_1e21_V_per_m2": 0.63, "asymmetry": 0.5, "isotope": "17O", "quadrupole_coupling_size_MHz": 0.393, "highest_NQR_line_MHz": 0.113}, "O4": {"Vzz_1e21_V_per_m2": 6.51, "asymmetry": 0.31, "isotope": "17O", "quadrupole_coupling_size_MHz": 4.03, "highest_NQR_line_MHz": 1.19}, "O5": {"Vzz_1e21_V_per_m2": 8.33, "asymmetry": 0.4, "isotope": "17O", "quadrupole_coupling_size_MHz": 5.16, "highest_NQR_line_MHz": 1.5}}}, "structure": {"cell": {"a": 12.477, "b": 7.33, "c": 7.197, "beta": 124.6}, "sites": [["Na", "2a", 0, 0, 0], ["Gd", "2c", 0, 0, 0.5], ["Gd", "4e", 0.25, 0.25, 0], ["Ti", "2b", 0, 0.5, 0], ["Ti", "2d", 0, 0.5, 0.5], ["Sb", "4f", 0.25, 0.25, 0.5], ["O", "4i", 0.1305, 0, 0.8713], ["O", "4i", 0.1727, 0, 0.4278], ["O", "4i", 0.4291, 0, 0.1815], ["O", "8j", 0.1236, 0.2996, 0.5761], ["O", "8j", 0.1297, 0.3081, 0.1784]], "relaxed_in": "r²SCAN", "starting_structure": "a calculated one from the Alexandria database"}, "ground_state": {"method": "r²SCAN", "program": "dft", "energy_above_hull_meV_per_atom": 0, "magnetic_order": "ferrimagnetic", "kind_of_order_is_decided_in_this_method": false}, "notes_on_the_results": {"notes": ["By Löwdin's projections, Sb's p orbital along the axis of Vzz holds 0.59 electrons, and the two across it 0.59 each on average. These counts move charge from anions to cations, so they compare only between sites with like neighbours, and to about 0.03 electron. In our tests an imbalance of under 0.2 electron followed the gradient poorly.", "Where the asymmetry is near 1, Vzz's sign and axis say little.", "The remaining notes are on the crystal's structure and ground state.", "The magnetic order is undecided, since the lowest states are too close to rank with confidence."]}, "run_times": {"this_property": ["r²SCAN single point with electric field gradients (22 atoms, 144 k-points, spin-polarised): 80 s on 16 vCPUs (Intel Xeon).", "r²SCAN single point (22 atoms, 144 k-points, spin-polarised): 72 s on 16 vCPUs (Intel Xeon).", "Together these used 41 vCPU-minutes."]}}